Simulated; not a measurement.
{"formula": "CsK2PuO5", "space_group": "Immm", "property": "magnetic ground state among collinear orders", "method": {"name": "r²SCAN+U (U = 1 eV on Pu)", "program": "dft", "known_error": "Our tests don't give its error for the magnetic order of a compound of Np or Pu, and it can choose the wrong order, or give one to a crystal that really has none."}, "notes": ["The moments are spins alone, and a site's is that within a sphere whose radius is about 0.4 of its atom's shortest bond.", "A label such as O2 counts that element's sites, in the structure's order.", "The values with spin–orbit coupling rest on a further run, with no atom moved and the spins started along c. All the others leave it out. A small change in an actinide's spin doesn't show that the coupling matters little.", "The moments on plutonium are the spins alone, without the orbital moment, which opposes the spin and is usually as large or larger. The real moments on plutonium, and their order, may be quite different, or they may vanish.", "With spin–orbit coupling a gap in r²SCAN+U is usually too narrow, so it needn't be nearer the real one than the gap without."], "caution": "Some of these results are doubtful; see the notes after them.", "structure": {"cell": {"a": 4.36, "b": 6.537, "c": 12.002}, "sites": [["Cs", "2a", 0, 0, 0], ["K", "4j", 0.5, 0, 0.2737], ["Pu", "2c", 0.5, 0.5, 0], ["O", "2d", 0.5, 0, 0.5], ["O", "8l", 0, 0.2057, 0.3848]], "relaxed_in": "r²SCAN+U (U = 1 eV on Pu)", "starting_structure": "a calculated one from the Alexandria database"}, "values": {"magnetic_order": "antiferromagnetic", "kind_of_order_is_decided_in_this_method": true, "net_moment_μB_per_formula_unit": 0.0, "site_moments_μB": {"Pu": [1.14, -1.14], "O2": [0.07, -0.07]}, "with_spin_orbit": {"sizes_of_spin_moments_μB": {"Pu": 1.07}}, "without_it_on_the_same_k_points": {"sizes_of_spin_moments_μB": {"Pu": 1.14}}, "list_of_orders": [{"order": "the ground state's order (spins opposed in all of the Pu–Pu pairs at 4.36 Å, none at 6.54 Å and half at 7.17 Å)", "energy_meV_per_magnetic_atom": -9.0}, {"order": "spins opposed in all of the Pu–Pu pairs at 4.36 Å, all at 6.54 Å and half at 7.17 Å", "energy_meV_per_magnetic_atom": -9.0}, {"order": "spins opposed in none of the Pu–Pu pairs at 4.36 Å, none at 6.54 Å and all at 7.17 Å", "energy_meV_per_magnetic_atom": -0.1}, {"order": "spins opposed in none of the Pu–Pu pairs at 4.36 Å, all at 6.54 Å and half at 7.17 Å", "energy_meV_per_magnetic_atom": -0.1}, {"order": "parallel spins", "energy_meV_per_magnetic_atom": 0}]}, "ground_state": {"method": "r²SCAN+U", "program": "dft", "energy_above_hull_meV_per_atom": 0}, "notes_on_the_results": {"notes": ["By their coarse meshes of k-points, the list's energies can be several meV off.", "Spins are opposed in all of the Pu–Pu pairs at 4.36 Å. The spins form alternating (101) layers, 4.1 Å apart. The pairs that O bridges at over 140° are Pu–O–Pu at 4.36 Å (180°), all opposed.", "This is the lowest state found from six collinear starts. The list's distances and energies, per Pu, are from rougher runs with fewer k-points, on the structure relaxed from parallel spins. With the full k-points, and relaxed only where that promised a gain, this state lies 9.0 meV per Pu below parallel spins. Relaxing this order promised next to no gain, so its structure is the one to which the parallel start relaxed. The list leaves out the state without moments, which lies at +932.", "The electrons with a U may settle in several states, and this is the lowest that a search found in this cell."]}}